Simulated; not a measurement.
{"formula": "Ag4AuZn4", "space_group": "I4/mmm", "property": "optical response and colour of a metal", "method": {"name": "r²SCAN", "program": "dft", "known_error": "In our tests on 21 metals, its reflectance near 633 nm missed the measured one by 4 percentage points in the median, but by 19 to 28 in copper, TiN and AuAl₂, and in an earlier test by 38 in VN."}, "notes": ["The spectrum is that of independent particles, without local fields or spin–orbit coupling. The free electrons' damping isn't calculated, but taken as 0.1 eV. The transitions between bands are smeared by 0.1 eV, and their lifetimes, which would smooth peaks and dips, are left out.", "A reflectance is a flat surface's at normal incidence, and the colour is that of its mirror reflection in daylight. They and ε are means over polarisations. The film is free-standing and has that mean ε, and the sunlight is AM1.5G. The sphere is far smaller than the wavelength, and a value for a range is a mean over photon energy.", "r²SCAN puts the filled d bands of Ag too high, so any transitions from them begin too low, in a true metal by some tenths of an eV.", "The lowest plasmon is taken as the first energy at which ε₁ rises through zero with an ε₂ under 2, or under 5 if that zero is sharp."], "structure": {"cell": {"a": 8.278, "c": 4.174}, "sites": [["Ag", "8h", 0.3294, 0.3294, 0], ["Au", "2a", 0, 0, 0], ["Zn", "8i", 0.3376, 0, 0]], "relaxed_in": "r²SCAN", "starting_structure": "a calculated one from the Alexandria database"}, "values": {"unscreened_plasma_energy_of_free_electrons_eV": 8.46, "least_unscreened_plasma_energy_over_polarisations_eV": 8.31, "polarisation_of_plasmon_and_onset": "none, as they are those of the mean ε", "lowest_plasmon_eV": null, "interband_onset_eV": null, "reflectance_percent": {"450 nm": 67, "550 nm": 75, "633 nm": 76, "650 nm": 78}, "permittivity_at_633_nm": {"ε1": -16, "ε2": 12}, "interband_ε2": {"0.5 eV": 73, "0.75 eV": 38, "1 eV": 18, "1.25 eV": 10, "1.5 eV": 7.4, "2 eV": 12, "3 eV": 8.1, "5 eV": 3.4}, "plasmonic_quality_−ε1/ε2_at_633_nm": 1.3, "colour_CIELAB": {"L*": 89, "a*": -1, "b*": 6, "C*": 6}, "sunlight_absorbed_by_an_opaque_piece_percent": 17, "daylight_through_a_10_nm_film_percent": 29, "width_of_hyperbolic_range_eV": 0.0, "absorption_of_a_small_sphere_in_water_um2_per_um3": {"400 to 700 nm": 17, "700 to 1350 nm": 1.5}, "mean_interband_ε2_from_800_to_2500_nm": 26}, "ground_state": {"method": "r²SCAN", "program": "dft", "energy_above_hull_meV_per_atom": 49, "magnetic_order": "none"}, "notes_on_the_results": {"notes": ["The free electrons' plasma energy is 8.46 eV (8.3 across c and 8.7 along c). The mean ε₁ first rises through zero at 8.82 eV, but with an ε₂ of 2.0 that is too damped to count as a plasmon. With such a loss a zero counts only if its width is under a fifth of its energy, and this one's width is more than that energy. The mean ε has no plasmon up to 22 eV.", "Up to 8 eV, the mean ε₂ of the transitions between bands has a local peak of 12 at 2.0 eV. It is already over 1 at 0.3 eV, the lowest energy that is looked at, so no onset is given.", "The absorption of a small sphere of it in water has no strong, clear peak between 0.5 and 5 eV, but rises to 141 μm² per μm³ by 5 eV. The sphere's plasmon needs ε₁ near −3.5 and a small ε₂.", "The remaining notes are on the crystal's structure and ground state.", "Another structure of this formula, one from Alexandria in space group I4/mmm too but with its atoms arranged differently, lies 22 meV per atom below the crystal."]}, "run_times": {"this_property": ["r²SCAN single point with independent-particle optics (9 atoms, 648 k-points, 118 bands, k·p interpolation between the k-points): 2.0 min on 4 vCPUs (Intel Xeon)."]}}